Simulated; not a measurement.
{"formula": "OsGa3", "space_group": "P4_2/mnm", "property": "point defect", "of": {"defect": "Si on Ga's site", "site": ["Ga", "8j", 0.3456, 0.3456, 0.266]}, "method": {"name": "DD-RSH-CAM supercell at one k-point, with the atoms held where r²SCAN left them after a search in PBEsol, and corrected for its size", "program": "VASP 6.6.1, with our DFT code for the band gap and the permittivities, and pydefect 0.10.1 for the correction", "known_error": "Seventeen donors' levels were 0.19 eV from measured ones on average, but the six deeper than 0.1 eV were 0.4 off and the worst 1.7."}, "notes": ["Charges from +1 to −1 were calculated, in a supercell of 64 atoms whose images lie 11.4 Å apart. There, at one mean-value k-point, away from Γ, VASP relaxed twelve defect structures with PBEsol, and then, with r²SCAN, the best at each charge that the defect held. A relaxation stops, often at its first step in the second functional, once it is predicted to gain under 4 meV more in the first or 8 meV in the second, and that gain is counted. One that runs out of steps may have up to 50 meV left. The size correction (after Kumagai and Oba) uses a static permittivity of 27 to 31 by axis. Of two sites it is on the one that is lowest at a charge of +1, by 0.17 eV in PBEsol. Its other charges were started only there, and on another site its levels may differ.", "VASP then ran DD-RSH-CAM on four of the defect's structures and on the perfect cell, with the atoms held. Those are the states that were stable in r²SCAN or might become so, and the hybrid hasn't tested any other charge. The valence-band top is the perfect cell's highest level, moved by r²SCAN's step from its k-point to the true top, and the gap of 0.9 eV is DD-RSH-CAM's by our DFT code. These values leave out spin–orbit coupling, which hardly changes the ground state's gap. DD-RSH-CAM's share of exact exchange falls from 100% at short range to 6% at long range, which is the inverse of the crystal's electronic permittivity, and is half way between at 0.4 Å. Where a band edge is made of d levels whose shell isn't full, DD-RSH-CAM's gap can be far too wide: by 1 to 3 eV in the monoxides from MnO to NiO (Liu et al., 2020, J. Phys.: Condens. Matter 32, 015502). In our tests it is 0.7 eV too wide in TiO₂, whose shell is empty, and in LiCoO₂, whose cobalt has no moment, it is 6.5 eV where HSE06 gives 4.2.", "Only the nearest neighbours are listed, so longer bonds may be left out.", "A shallow level's depth isn't the hybrid's own, since the model takes its mass and permittivity from the study in r²SCAN.", "The remaining notes are on the crystal's structure and ground state.", "In an intermetallic compound, boride, carbide or silicide of a transition metal, the gap in r²SCAN can be too wide as well as too narrow."], "caution": "Some of these results are doubtful; see the notes after them.", "structure": {"cell": {"a": 6.483, "c": 6.788}, "sites": [["Os", "4f", 0.161, 0.161, 0], ["Ga", "4c", 0, 0.5, 0], ["Ga", "8j", 0.3456, 0.3456, 0.266]], "relaxed_in": "r²SCAN", "starting_structure": "a calculated one from the Materials Project"}, "values": {"host_band_gap_eV": 0.94, "stable_charges": [1, 0], "transition_levels": [{"charges": "+1/0", "above_valence_band_eV": 0.93, "below_conduction_band_eV": 0.01, "kind": "shallow donor"}]}, "ground_state": {"method": "r²SCAN", "program": "our DFT code", "energy_above_hull_meV_per_atom": 0, "magnetic_order": "none"}, "notes_on_the_results": {"notes": ["As the Fermi level rises through the gap, the defect's charge goes from +1 to 0. (+1/0) is shallow: no deeper state of its electron was found, and a hydrogen-like model with a calculated band mass of 0.6 free-electron masses binds it by roughly 0.01 eV. No negative state was found to be stable in the gap (though the crossing (+1/−1) lies only 0.14 eV inside the conduction band).", "Counting from the valence-band top, the study from r²SCAN's energies, in HSE06's gap of 1.1 eV, has (+1/0) shallow, about 0.01 eV from the conduction-band bottom by a hydrogen-like model.", "At a charge of +1, it has 3 Os at 2.38 to 2.47 Å and 3 Ga at 2.80 to 2.92 Å, where Ga had 3 Os at 2.47 to 2.59 Å and 3 Ga at 2.83 to 2.92 Å.", "This method can miss carriers that trap themselves on low-spin Co in its oxides, so it may miss one on Os here, and a shallow level may in truth be deep. At a charge of −1 the extra electrons spread widely from each of the search's usual starting structures that settled in PBEsol, whose conduction band lies too low. A DX centre isn't ruled out.", "These further numbers aren't settled. Another state at a charge of 0 isn't counted, since some of the charge is in a band. If it is counted, then by DD-RSH-CAM's own states, at +1, 0 and −1, (+1/0) lies 0.12 eV inside the conduction band. The energy of so spread an electron depends on the cell. At its one k-point, the perfect crystal's lowest empty level lies 0.44 eV above the conduction-band bottom, and the electron gains up to 0.12 eV by exchange with itself."]}, "run_times": {"this_property": ["Our DFT code, r²SCAN DFPT permittivity and Born charges with their ground state (16 atoms, 5×5×5 k-mesh, further k-points of its own for the field's response): 32 s on 16 vCPUs (AMD EPYC).", "Our DFT code, RPA@r²SCAN dielectric matrix at one q-point with its ground state (16 atoms, 2 k-points, 1,190 empty bands, 150 eV screening cutoff): 26 s on 16 vCPUs (Intel Xeon).", "Our DFT code, DD-RSH-CAM single point (16 atoms, 54 k-points): 57 s on 16 vCPUs (Intel Xeon).", "Our DFT code, DD-RSH-CAM's screened stand-in single point with band energies (16 atoms, 54 k-points, bands at 4 k-points): 2.5 min on 16 vCPUs (Intel Xeon).", "Our DFT code, r²SCAN single point (16 atoms, 36 k-points): 8 s on 4 vCPUs (AMD EPYC).", "Our DFT code, HSE06 single point with band energies (16 atoms, 54 k-points, bands at 4 k-points): 3.7 min on 16 vCPUs (Intel Xeon).", "Our DFT code, r²SCAN single point with band energies (16 atoms, 5×5×5 k-mesh, bands at 4 k-points): 21 s on 4 vCPUs (Intel Xeon).", "Our DFT code, r²SCAN DFPT Γ-point phonons, permittivity and Born charges with their ground state (16 atoms, 5×5×5 k-mesh, further k-points of its own for the field's response): 2.9 min on 16 vCPUs (Intel Xeon).", "pydefect, finite-size charge corrections, 13 runs: 1 to 3 s each on 4 vCPUs (AMD EPYC), summing to 28 s.", "Its runs, timed or not, include those on the perfect crystal, and the semilocal search for the defect's structures."]}}